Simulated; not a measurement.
{"formula": "PbBrF", "space_group": "P4/nmm", "property": "formation and cohesive energy", "units": {"formation energy": "eV per atom", "cohesive energy": "eV per atom"}, "notes": ["The measured volume is a single paper's, mostly at room temperature, and other papers' can differ from it by 1 or 2%.", "These energies are for 0 K, without zero-point motion, and without spin–orbit coupling unless their method names it.", "The starting structure is a measured one from the Crystallography Open Database, with 6 atoms in the primitive cell.", "A method without structure_from relaxed the crystal itself. Its time sums all of its runs on this crystal, with any search of magnetic orders. A method with structure_from starts from that ground state, whose runs its time leaves out, and so does one with relaxed_again_from, which then relaxes the crystal by its own method. Runs on elements and free atoms, which many crystals share, are mostly left out too. Machines differ, so like runs' times can differ severalfold. K-points are counted before symmetry."], "caution": "Some of these results are doubtful; see the notes after them.", "calculated": {"the local density approximation": [{"method": "LDA", "program": "our DFT code", "notes": ["Its PAW files were made for PBE, and in tests two programs' LDA formation energies typically differed by 0.01 eV per atom, and by 0.02 in oxides."], "values": {"formation energy": -1.744}, "volume_above_measured_percent": -6.3, "vCPU_hours": 0.026, "longest_run": "Our DFT code, LDA relaxation (6 atoms, 64 k-points, 7 steps): 7 s on 4 vCPUs (AMD EPYC)"}], "GGAs": [{"method": "BLYP", "program": "our DFT code", "caution": "Some of these results are doubtful; see the notes after them.", "values": {"formation energy": -1.741}, "volume_above_measured_percent": 84.7, "vCPU_hours": 0.071, "longest_run": "Our DFT code, BLYP relaxation, unconverged (6 atoms, 64 k-points, 30 steps): 34 s on 4 vCPUs (AMD EPYC)"}, {"method": "PBE", "program": "our DFT code", "values": {"formation energy": -1.659}, "volume_above_measured_percent": 11.2, "vCPU_hours": 0.039, "longest_run": "Our DFT code, PBE relaxation (6 atoms, 64 k-points, 10 steps): 11 s on 4 vCPUs (AMD EPYC)"}, {"method": "PBEsol", "program": "our DFT code", "values": {"formation energy": -1.647}, "volume_above_measured_percent": -2.1, "vCPU_hours": 0.027, "longest_run": "Our DFT code, PBEsol relaxation (6 atoms, 64 k-points, 7 steps): 8 s on 4 vCPUs (AMD EPYC)"}, {"method": "revPBE", "program": "our DFT code", "caution": "Some of these results are doubtful; see the notes after them.", "values": {"formation energy": -1.608}, "volume_above_measured_percent": 44.2, "vCPU_hours": 0.04, "longest_run": "Our DFT code, revPBE relaxation (6 atoms, 64 k-points, 16 steps): 17 s on 4 vCPUs (AMD EPYC)"}, {"method": "RPBE", "program": "our DFT code", "caution": "Some of these results are doubtful; see the notes after them.", "values": {"formation energy": -1.62}, "volume_above_measured_percent": 36.4, "vCPU_hours": 0.044, "longest_run": "Our DFT code, RPBE relaxation (6 atoms, 64 k-points, 11 steps): 12 s on 4 vCPUs (AMD EPYC)"}], "GGAs with dispersion forces": [{"method": "BEEF-vdW", "program": "VASP 6.6.1", "values": {"formation energy": -1.762}, "volume_above_measured_percent": 14.7}, {"method": "optB86b-vdW", "program": "VASP 6.6.1", "values": {"formation energy": -1.743}, "volume_above_measured_percent": 0.4}, {"method": "optB88-vdW", "program": "VASP 6.6.1", "values": {"formation energy": -1.791}, "volume_above_measured_percent": 2.1}, {"method": "PBE+D3", "program": "our DFT code", "values": {"formation energy": -1.692}, "volume_above_measured_percent": 0.8, "vCPU_hours": 0.036, "longest_run": "Our DFT code, PBE+D3 relaxation (6 atoms, 294 k-points, 5 steps): 10 s on 4 vCPUs (AMD EPYC)"}, {"method": "rev-vdW-DF2", "program": "VASP 6.6.1", "values": {"formation energy": -1.735}, "volume_above_measured_percent": 1.0}, {"method": "revPBE+D3", "program": "our DFT code", "values": {"formation energy": -1.671}, "volume_above_measured_percent": 1.1, "vCPU_hours": 0.037, "longest_run": "Our DFT code, revPBE+D3 relaxation (6 atoms, 294 k-points, 5 steps): 10 s on 4 vCPUs (AMD EPYC)"}, {"method": "rVV10", "program": "VASP 6.6.1", "values": {"formation energy": -1.772}, "volume_above_measured_percent": 3.4}, {"method": "vdW-DF-cx", "program": "VASP 6.6.1", "values": {"formation energy": -1.695}, "volume_above_measured_percent": -1.2}, {"method": "vdW-DF2", "program": "VASP 6.6.1", "values": {"formation energy": -1.867}, "volume_above_measured_percent": 12.0}, {"method": "vdW-DF3-opt2", "program": "VASP 6.6.1", "values": {"formation energy": -1.748}, "volume_above_measured_percent": 0.1}], "meta-GGAs": [{"method": "LAK", "program": "VASP 6.6.1", "values": {"formation energy": -1.993}, "volume_above_measured_percent": 6.6}, {"method": "MS2", "program": "VASP 6.6.1", "values": {"formation energy": -1.603}, "volume_above_measured_percent": 0.2}, {"method": "OFR2", "program": "VASP 6.6.1", "notes": ["In our tests this functional took one or more elements, which it isn't run on, to energies that seem too low by over 0.1 eV per atom. A compound could do the same."], "values": {"formation energy": -1.702}, "volume_above_measured_percent": -1.9}, {"method": "revTPSS", "program": "VASP 6.6.1", "notes": ["In our tests this functional took one or more elements, which it isn't run on, to energies that seem too low by over 0.1 eV per atom. A compound could do the same."], "values": {"formation energy": -1.654}, "volume_above_measured_percent": 0.4}, {"method": "r²SCAN", "program": "our DFT code", "values": {"formation energy": -1.86, "cohesive energy": 3.54}, "volume_above_measured_percent": 1.9, "vCPU_hours": 0.041, "longest_run": "Our DFT code, r²SCAN single point (6 atoms, 64 k-points, spin-polarised): 8 s on 4 vCPUs (AMD EPYC)"}, {"method": "r²SCAN", "program": "VASP 6.6.1", "values": {"formation energy": -1.864, "cohesive energy": 3.52}, "volume_above_measured_percent": 1.9}, {"method": "r²SCAN+D3", "program": "our DFT code", "values": {"formation energy": -1.872}, "volume_above_measured_percent": -0.3, "vCPU_hours": 0.04, "longest_run": "Our DFT code, r²SCAN+D3 relaxation (6 atoms, 64 k-points, 7 steps): 10 s on 4 vCPUs (AMD EPYC)"}, {"method": "r²SCAN+D4", "program": "our DFT code", "values": {"formation energy": -1.877}, "volume_above_measured_percent": 0.3, "vCPU_hours": 0.038, "longest_run": "Our DFT code, r²SCAN+D4 relaxation (6 atoms, 64 k-points, 7 steps): 10 s on 4 vCPUs (AMD EPYC)"}, {"method": "r²SCAN+rVV10", "program": "our DFT code", "values": {"formation energy": -1.882, "cohesive energy": 3.71}, "volume_above_measured_percent": -0.9, "vCPU_hours": 0.057, "longest_run": "Our DFT code, r²SCAN+rVV10 single point with band energies (6 atoms, 64 k-points, bands at 14 k-points): 16 s on 4 vCPUs (AMD EPYC 7R43)"}, {"method": "SCAN", "program": "VASP 6.6.1", "values": {"formation energy": -1.767}, "volume_above_measured_percent": 0.8}, {"method": "r²SCAN+rVV10, corrected for spin–orbit coupling", "program": "our DFT code", "structure_from": "r²SCAN+rVV10", "spin_orbit_shift_from": {"formation energy": "r²SCAN+rVV10+SOC in our DFT code"}, "values": {"formation energy": -1.765}, "vCPU_hours": 0.018, "longest_run": "Our DFT code, r²SCAN+rVV10+SOC single point with band energies (6 atoms, 75 k-points, bands at 11 k-points): 8 s on 4 vCPUs (Intel Xeon Platinum 8488C)"}, {"method": "r²SCAN, corrected for spin–orbit coupling", "program": "our DFT code", "structure_from": "r²SCAN", "spin_orbit_shift_from": {"formation energy": "r²SCAN+SOC in our DFT code"}, "values": {"formation energy": -1.742}, "vCPU_hours": 0.037, "longest_run": "Our DFT code, r²SCAN+SOC single point with band energies (6 atoms, 75 k-points, bands at 11 k-points): 9 s on 4 vCPUs (AMD EPYC)"}], "hybrid functionals": [{"method": "B3LYP", "program": "our DFT code", "caution": "Some of these results are doubtful; see the notes after them.", "values": {"formation energy": -1.825}, "volume_above_measured_percent": 67.8, "vCPU_hours": 0.59, "longest_run": "Our DFT code, B3LYP relaxation (6 atoms, 32 k-points, 22 steps): 1.7 min on 16 vCPUs (AMD EPYC)"}, {"method": "HSE06", "program": "our DFT code", "values": {"formation energy": -1.718}, "volume_above_measured_percent": 4.7, "vCPU_hours": 0.28, "longest_run": "Our DFT code, HSE06 relaxation (6 atoms, 32 k-points, 6 steps): 23 s on 16 vCPUs (AMD EPYC)"}, {"method": "HSE06+D3", "program": "our DFT code", "values": {"formation energy": -1.736}, "volume_above_measured_percent": -2.4, "vCPU_hours": 0.18, "longest_run": "Our DFT code, HSE06 single point with band energies (6 atoms, 64 k-points, bands at 3 k-points): 15 s on 16 vCPUs (AMD EPYC)"}, {"method": "HSEsol", "program": "our DFT code", "values": {"formation energy": -1.72}, "volume_above_measured_percent": -2.4, "vCPU_hours": 1.2, "longest_run": "Our DFT code, HSEsol relaxation (6 atoms, 32 k-points, 7 steps): 3.9 min on 16 vCPUs (Intel Xeon)"}, {"method": "PBE0", "program": "our DFT code", "values": {"formation energy": -1.74}, "volume_above_measured_percent": 3.8, "vCPU_hours": 0.52, "longest_run": "Our DFT code, PBE0 relaxation (6 atoms, 32 k-points, 7 steps): 89 s on 16 vCPUs (Intel Xeon)"}, {"method": "r²SCAN0", "program": "our DFT code", "values": {"formation energy": -1.886}, "volume_above_measured_percent": 1.1, "vCPU_hours": 0.15, "longest_run": "Our DFT code, r²SCAN0 relaxation (6 atoms, 32 k-points, 4 steps): 13 s on 16 vCPUs (AMD EPYC)"}, {"method": "r²SCANh", "program": "our DFT code", "values": {"formation energy": -1.872}, "volume_above_measured_percent": 1.5, "vCPU_hours": 0.2, "longest_run": "Our DFT code, r²SCANh relaxation (6 atoms, 32 k-points, 4 steps): 17 s on 16 vCPUs (AMD EPYC)"}, {"method": "HSE06, corrected for spin–orbit coupling", "program": "our DFT code", "structure_from": "HSE06", "spin_orbit_shift_from": {"formation energy": "r²SCAN+SOC in our DFT code"}, "values": {"formation energy": -1.6}, "vCPU_hours": 0.12, "longest_run": "Our DFT code, HSE06+SOC single point (6 atoms, 32 k-points): 19 s on 16 vCPUs (AMD EPYC)"}]}, "without_a_value": [{"methods": ["AM05 in VASP"], "why": "It ran, and gave no value of this that we count. Its report says: Elemental F couldn't be calculated in AM05, so there is no formation energy."}], "notes_on_the_results": {"notes_on_several_methods": [{"methods": ["BLYP", "revPBE", "RPBE", "B3LYP"], "note": "Its relaxation moved far from the starting structure, so its bonding may differ from the real crystal's."}]}}